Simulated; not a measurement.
{"formula": "Sr2SnS3F2", "space_group": "Pnma", "property": "relaxed structure and ground state", "method": {"name": "r²SCAN", "program": "VASP 6.6.1", "in_general": "The crystal is relaxed with density functional theory in VASP, a plane-wave PAW code, using r²SCAN, a meta-GGA functional, with spin. DFT starts from a learned potential's guess (PET-MAD or PET-OMat) where that lies near the starting structure, and from the starting structure too where the guess goes far. A few collinear magnetic orders are tried wherever a moment survives, and the relaxation keeps the starting symmetry unless such an order lowers it. All this is at 0 K, for perfectly ordered crystals, without zero-point energy, spin–orbit coupling, a Hubbard U or long-range dispersion forces. VASP gives the energies, forces and stresses, and our own optimiser moves the atoms and the cell, with the stress corrected for the finite cutoff."}, "values": {"volume_Å3_per_atom": 21.04, "density_g_per_cm3": 4.22, "formation_energy_eV_per_atom": -2.436, "cohesive_energy_eV_per_atom": 4.59, "band_gap_eV": 2.51, "least_direct_gap_eV": 2.51, "magnetic_order": "none"}, "structure": {"cell": {"a": 5.966, "b": 18.902, "c": 5.971}, "sites": [["Sr", "8d", 0.2469, 0.073, -0.0024], ["Sn", "4c", 0.3427, 0.25, 0.5724], ["S", "4c", 0.251, 0.25, -0.0237], ["S", "8d", 0.2569, 0.6326, -0.0134], ["F", "8d", 0.0009, 0.4997, 0.2525]], "relaxed_in": "r²SCAN", "starting_structure": "a measured one from the Crystallography Open Database", "before_relaxation": {"space_group": "Pnma", "cell": {"a": 5.936, "b": 18.842, "c": 5.949}, "sites": [["Sr", "8d", 0.247, 0.0736, 0.002], ["Sn", "4c", 0.335, 0.25, 0.553], ["S", "4c", 0.245, 0.25, 0.001], ["S", "8d", 0.246, 0.6338, 0.006], ["F", "8d", 0.027, 0.503, 0.232]]}}, "measured": ["Measured at an unlisted temperature: a = 5.936 Å, b = 18.842 Å and c = 5.949 Å (Inorganic Chemistry 45, 917, 2006; COD 4343867). The relaxed volume is 1.2% larger. In the measured cell, the relaxed fractional coordinates put every atom within 0.21 Å of its measured place."], "notes_on_the_results": {"notes": ["Relaxed Sr₂SnS₃F₂: space group Pnma, 32 atoms in the primitive cell, 21.04 Å³ per atom, 4.22 g/cm³", "Neighbours: Sr has 4 F (1 at 2.51, 2 at 2.52 and 1 at 2.53 Å) and 5 S at 3.13 to 3.35 Å [1 more S at 3.89 Å]. Sn has 4 S (2 at 2.35, 1 at 2.45 and 1 at 2.47 Å) [SnS₄, with angles of 99, 103, 110 and 141°]. S1 has 2 Sn at 2.45 and 2.47 Å (96° apart) and 2 Sr at 3.35 Å. S2 has 1 Sn at 2.35 Å and 4 Sr at 3.13 to 3.25 Å. F has 4 Sr (1 at 2.51, 2 at 2.52 and 1 at 2.53 Å). The shortest Sn–Sn distance is 3.66 Å.", "DFT ends in this structure both from the starting structure and from a learned potential's guess.", "Formation energy: −2.436 eV per atom, from fcc Sr (space group Fm-3m, ferromagnetic in r²SCAN, unlike the real metal; the moments lower it by about 8 meV per atom), grey Sn (space group Fd-3m), orthorhombic S₈ (space group Fddd) and F₂ molecules.", "Magnetism: no moments survive from a start with parallel spins.", "Band gap (r²SCAN): 2.51 eV, direct, at Γ."]}, "run_times": {"this_calculation": ["The learned potential PET-MAD, first guess at the structure, which DFT may not use (32 atoms): 13 s on 4 vCPUs (Intel Xeon).", "VASP, r²SCAN single point, 2 runs (32 atoms, 9 k-points, spin-polarised, light settings): 13 min each on 4 vCPUs (AMD EPYC).", "VASP, r²SCAN single point (32 atoms, 32 k-points): 12 min on 16 vCPUs (AMD EPYC).", "The learned potential PET-OMat, finite-difference Hessian to precondition DFT's relaxation, 2 runs (32 atoms): 12 to 13 s each on 4 vCPUs (AMD EPYC).", "VASP, r²SCAN relaxation, 2 runs (32 atoms, 9 k-points): 8.0 min (3 steps) and 37 min (10 steps) on 16 vCPUs (AMD EPYC).", "VASP, r²SCAN single point with band energies (32 atoms, 16 k-points, bands at 52 k-points): 30 min on 16 vCPUs (AMD EPYC).", "Together these used 25 vCPU-hours."]}}